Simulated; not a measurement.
{"formula": "MgZrAuIn", "space_group": "Pmmm", "property": "relaxed structure and formation energy", "method": {"name": "r²SCAN", "program": "our DFT code", "known_error": "On alloys and other crystals with few anions or none in our tests, it missed measured formation enthalpies by 0.05 eV per atom and volumes by 1.5% on average. Its competing phases and elements may have used any of our builds. Put on one zero, their energies agreed within 0.13 meV per atom in nine of ten, but about one magnetic run in fifty ended in another state."}, "notes": ["A learned potential took the relaxation's first steps, and DFT finished it. No distortion of lower symmetry was looked for, except any that an order of spins or orbitals brings, so the crystal may be unstable against one.", "The values with spin–orbit coupling rest on a further run, with no atom moved. All the others leave it out. In our tests on six compounds, our DFT code and VASP differed by 0.01 eV per atom on average in the coupling's effect on the formation energy.", "The hull is built from a list of measured and predicted phases of these elements, in the same method. Most of those were relaxed by a learned potential and then loosely by DFT, which in a few left the potential's cell as it was.", "In our tests the cohesive energies of 22 transition metals missed by 0.4 eV per atom on average, and a compound carries its elements' errors in proportion.", "The states at the Fermi level are averaged over about 0.1 eV.", "Our list of phases has no other structure of this formula, so none was compared."], "values": {"formation_energy_eV_per_atom": -0.435, "energy_above_hull_meV_per_atom": 98, "cohesive_energy_eV_per_atom": 3.74, "band_gap_eV": 0.0, "states_at_fermi_level_per_eV_per_atom": 0.53, "unenhanced_sommerfeld_coefficient_mJ_per_K2_per_mol_of_atoms": 1.24, "density_g_per_cm3": 8.83, "volume_Å3_per_atom": 20.1, "magnetic_order": "none", "formation_energy_with_spin_orbit_eV_per_atom": -0.449, "band_gap_with_spin_orbit_eV": 0.0, "states_at_fermi_level_with_spin_orbit_per_eV_per_atom": 0.53, "dimensions_of_bonding": 3, "is_polar": false, "nearest_neighbours_Å": {"Mg–Au": 2.99, "Zr–In": 2.99}, "neighbours": {"Mg": "4 Au at 2.99 Å, 4 In at 3.03 Å and 4 Zr at 3.15 Å [cuboctahedron]", "Zr": "4 In at 2.99 Å, 4 Au at 3.03 Å and 4 Mg at 3.15 Å [cuboctahedron]", "Au": "4 Mg at 2.99 Å, 4 Zr at 3.03 Å and 4 In at 3.15 Å [cuboctahedron]", "In": "4 Zr at 2.99 Å, 4 Mg at 3.03 Å and 4 Au at 3.15 Å [cuboctahedron]"}, "lowest_mixture_of_other_formulas": [{"formula": "Mg5Au3", "space_group": "I4/mcm", "share_of_atoms": 0.4, "formation_energy_eV_per_atom": -0.542, "structure_is_from": "Alexandria"}, {"formula": "ZrIn", "space_group": "P4/mmm", "share_of_atoms": 0.3, "formation_energy_eV_per_atom": -0.434, "structure_is_from": "the Materials Project"}, {"formula": "ZrAuIn", "space_group": "F-43m", "share_of_atoms": 0.3, "formation_energy_eV_per_atom": -0.617, "structure_is_from": "the Materials Project"}], "energy_above_that_mixture_meV_per_atom": 98}, "structure": {"cell": {"a": 4.062, "b": 4.39, "c": 4.508}, "sites": [["Mg", "1a", 0, 0, 0], ["Zr", "1g", 0, 0.5, 0.5], ["Au", "1f", 0.5, 0.5, 0], ["In", "1d", 0.5, 0, 0.5]], "relaxed_in": "r²SCAN", "before_relaxation": {"source": "a calculated one from the Alexandria database", "space_group": "Pmmm", "cell": {"a": 4.071, "b": 4.417, "c": 4.556}, "sites": [["Mg", "1a", 0, 0, 0], ["Zr", "1g", 0, 0.5, 0.5], ["Au", "1f", 0.5, 0.5, 0], ["In", "1d", 0.5, 0, 0.5]]}}, "notes_on_the_results": {"notes": ["The formation energy is relative to hcp Mg, ω-Zr (lower in r²SCAN than its usual form), fcc Au and tetragonal In.", "No lower state came from starting with parallel or opposed spins. The first, coarse run had moments, which died in the relaxation."]}, "run_times": {"relaxation_and_ground_state": ["The learned potential PET-MAD, first guess at the structure, which DFT may not use (4 atoms): 11 s on 4 vCPUs (Intel Xeon).", "Our DFT code, r²SCAN single point, 12 runs: from 5 s (4 atoms, 420 k-points, light settings) to 17 s (8 atoms, 210 k-points, spin-polarised, light settings) on 4 vCPUs (AMD EPYC), summing to 1.9 min.", "Our DFT code, r²SCAN relaxation, 3 runs (4 atoms): from 9 s (490 k-points, spin-polarised, 4 steps) to 19 s (2,640 k-points, 5 steps) on 16 vCPUs (AMD EPYC), summing to 37 s.", "Our DFT code, r²SCAN single point with band energies (4 atoms, 560 k-points, bands at 445 k-points): 10 s on 4 vCPUs (AMD EPYC).", "Our DFT code, r²SCAN single point with density of states (4 atoms, 2,000 k-points): 14 s on 4 vCPUs (AMD EPYC).", "Our DFT code, r²SCAN+SOC single point with density of states (4 atoms, 2,000 k-points): 18 s on 16 vCPUs (AMD EPYC).", "Together these used 25 vCPU-minutes."]}}